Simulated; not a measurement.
{"material": "MgPd on Ge(111)", "family": "metallic compounds on silicon and germanium", "design": {"semiconductor": "Ge", "face": "(111)", "contact": "MgPd"}, "name": "MgPd on Ge(111)", "semiconductor": "Ge", "semiconductor_face": "(111)", "contact": "MgPd", "contact_structure": "relaxed from COD 1538006", "contact_space_group": "Pm-3m", "spin": "none, so any magnetic order is left out", "terminating_element": null, "segregated_element": null, "method": "Periodic cells of alternating semiconductor and contact, each with two interfaces and its own orientation of the contact, which takes the strain. The learned potential PET-MAD chose each cell's endings and arrangement. Our DFT code then relaxed all but the semiconductor's middle in r²SCAN (PAW, 480 eV). A barrier joins r²SCAN's Fermi level to the bulk's HSE06 band edges through the electrostatic potential in that middle, with spin–orbit coupling in the valence edge. It and the interface energy are means of the cell's two interfaces. The interface energy is against the bulk semiconductor and the strained contact, whose strain energy is the learned potential's, at the chemical potentials given, which are in the middle of any range that is left free, and against the pure element for any added atoms. That with no reservoir has each cell at the potentials that favour it least, of those that the two crystals allow. A relaxation has settled once its forces are under 0.12 eV/Å and the next step promises under 0.03 eV, or once they are under 0.35 eV/Å and two steps have gained under 0.03 eV.", "check_against_measurements": {"summary": "This method failed its comparison with measurements on such contacts. Against published barriers of 12 compound contacts on Si and Ge, half of them sputtered nitrides and most with one reading, it was 0.30 eV off (root mean square). The difference between two contacts was 0.36 eV off, which is worse than the 0.26 eV of predicting none, and had the right sign in only 7 of 18 pairs that differ by 0.2 eV or more. Three of the nitrides, including the worst miss, had an amorphous layer at the interface, which the calculation lacks, but it fails without them too. SiGe and interface energies are unchecked. So these values are this method's, and aren't known to be a real contact's.", "properties": {}}, "known_limit": "In the comparison with measurements, six of the seven contacts on Ge whose electron barriers were calculated under 0.35 eV measure 0.49 to 0.60 eV. So a low calculated electron barrier on Ge, or a high one for holes, is probably not a real contact's.", "notes": ["every interface is clean and at 0 K; the search lets the outer 3 to 4 Å of each crystal mix, which for a reactive metal can take up most or all of the contact, as that may be only 11 Å thick", "the search is short and can miss the lowest arrangement, and the barriers have no image lowering or band bending", "the k-mesh is shifted to leave out the zone's centre, so states at a band's very edge aren't sampled; a negative barrier means that the Fermi level lies in the band, and its size is rough", "VASP supplied the band edges' small steps from the k-mesh to the true extrema, and the spin–orbit shift"], "caution": "Some of these results are doubtful; see the notes after them.", "electron_barrier_eV": 0.66, "hole_barrier_eV": -0.0, "hse06_band_gap_eV": 0.65, "interface_energy_J_per_m2": 0.6, "interface_energy_with_no_reservoir_J_per_m2": 0.75, "values_are": "means over the cells", "cells_without_a_result": 0, "barrier_standard_error_eV": 0.07, "barrier_standard_error_is": "from the 0.14 eV by which such a contact's cells usually scatter", "chemical_potentials_against_the_elements_eV": {"Ge": 0.0, "Mg": -0.72, "Pd": -0.72}, "cells": [{"contact_face": "(110)", "contact_strains_percent": [2.3, -3.1], "area_angstrom2": 111.6, "formula": "Ge130Mg46Pd46", "electron_barrier_eV": 0.64, "hole_barrier_eV": 0.01, "interface_energy_J_per_m2": 0.51, "k_mesh": [4, 4, 1], "largest_force_eV_per_angstrom": 0.026, "relaxation_settled": true, "thickest_mixed_layer_angstrom": 0.3, "contact_atoms": 92, "contact_atoms_over_3.6_angstrom_from_the_semiconductors": 56, "structure_from_the_learned_potential": {"lattice_angstrom": [[-2.007, 10.427, 0.0], [-10.033, -3.476, 0.0], [1.771, 0.508, 39.773]], "species": ["Mg", "Mg", "Mg", "Mg", "Mg", "Mg", "Mg", "Pd", "Pd", "Pd", "Pd", "Mg", "Pd", "Pd", "Pd", "Pd", "Pd", "Pd", "Ge", "Pd", "Pd", "Pd", "Mg", "Pd", "Mg", "Mg", "Pd", "Mg", "Mg", "Mg", "Mg", "Ge", "Ge", "Ge", "Ge", "Ge", "Ge", "Ge", "Ge", "Ge", "Ge", "Ge", "Ge", "Ge", "Ge", "Ge", "Ge", "Ge", "Ge", "Ge", "Ge", "Ge", "Ge", "Ge", "Ge", "Ge", "Ge", "Ge", "Ge", "Ge", "Ge", "Ge", "Ge", "Ge", "Ge", "Ge", "Ge", "Ge", "Ge", "Ge", "Ge", "Ge", "Ge", "Ge", "Ge", "Ge", "Ge", "Ge", "Ge", "Ge", "Ge", "Ge", "Ge", "Ge", "Ge", "Ge", "Ge", "Ge", "Ge", "Ge", "Ge", "Ge", "Ge", "Ge", "Ge", "Ge", "Ge", "Ge", "Ge", "Ge", "Ge", "Ge", "Ge", "Ge", "Ge", "Ge", "Ge", "Ge", "Ge", "Ge", "Ge", "Ge", "Ge", "Ge", "Ge", "Ge", "Ge", "Ge", "Ge", "Ge", "Ge", "Ge", "Ge", "Ge", "Ge", "Ge", "Ge", "Ge", "Ge", "Ge", "Ge", "Ge", "Ge", "Ge", "Ge", "Ge", "Ge", "Ge", "Ge", "Ge", "Ge", "Ge", "Ge", "Ge", "Ge", "Ge", "Ge", "Ge", "Ge", "Ge", "Ge", "Ge", "Ge", "Ge", "Ge", "Ge", "Ge", "Ge", "Ge", "Mg", "Mg", "Mg", "Mg", "Pd", "Pd", "Mg", "Mg", "Mg", "Pd", "Pd", "Pd", "Ge", "Pd", "Pd", "Pd", "Pd", "Pd", "Pd", "Mg", "Pd", "Pd", "Pd", "Pd", "Mg", "Mg", "Mg", "Mg", "Mg", "Mg", "Mg", "Mg", "Mg", "Mg", "Mg", "Mg", "Mg", "Mg", "Mg", "Pd", "Pd", "Pd", "Pd", "Pd", "Pd", "Pd", "Pd", "Mg", "Mg", "Mg", "Mg", "Mg", "Mg", "Mg", "Mg", "Pd", "Pd", "Pd", "Pd", "Pd", "Pd", "Pd", "Pd"], "cartesian_positions_angstrom": [[-11.347, 3.764, -16.624], [-5.503, 8.524, -16.575], [-2.102, 4.105, -16.577], [-10.565, 6.868, -16.56], [-7.129, 2.517, -16.543], [-6.331, 5.473, -16.548], [-2.83, 1.115, -16.514], [-3.811, 6.322, -16.544], [-8.854, 4.685, -16.553], [-9.636, 1.571, -16.527], [-4.613, 3.311, -16.514], [-7.861, -0.589, -16.41], [-8.052, 7.694, -16.493], [-10.381, -1.462, -16.488], [-2.985, 9.425, -16.49], [-5.361, 0.259, -16.424], [-1.732, 5.677, -14.495], [-10.906, 5.35, -14.465], [-5.538, -1.316, -14.434], [-5.919, 6.939, -14.4], [-7.576, 1.226, -14.347], [-3.117, -0.525, -14.325], [-5.024, 1.72, -14.275], [-2.509, 2.522, -14.282], [-10.038, 0.132, -14.262], [-9.332, 3.228, -14.275], [-6.729, 4.083, -14.267], [-3.354, 7.821, -14.252], [-8.454, 6.264, -14.24], [-4.16, 4.753, -14.202], [-0.556, 0.518, -14.147], [-6.08, 5.819, -12.125], [-7.911, 2.296, -12.061], [-10.175, 5.74, -12.069], [-1.95, 5.77, -12.042], [-4.088, 9.317, -12.002], [-6.037, -1.17, -11.966], [-3.821, 2.351, -11.958], [-10.063, -1.208, -11.934], [-5.924, 3.495, -11.194], [-4.022, 6.94, -11.164], [-8.104, 6.909, -11.141], [-8.044, -0.011, -11.136], [-9.982, 3.454, -11.116], [-4.042, 0.03, -11.075], [-2.056, 10.396, -11.029], [-1.92, 3.515, -10.98], [-5.996, 3.487, -8.68], [-4.014, 6.954, -8.667], [-8.041, 6.934, -8.652], [-8.006, 0.003, -8.646], [-10.004, 3.463, -8.64], [-4.027, 0.002, -8.608], [-12.044, 6.947, -8.575], [-1.995, 3.49, -8.545], [-6.026, 8.101, -7.805], [-8.004, 4.624, -7.799], [-1.997, 8.089, -7.798], [-6.019, 1.18, -7.791], [-8.018, -2.31, -7.79], [-4.019, 4.649, -7.785], [-10.004, 1.157, -7.777], [-2.017, 1.157, -7.773], [-8.027, -2.317, -5.325], [-10.033, 1.158, -5.325], [-6.02, 8.11, -5.325], [-6.02, 1.158, -5.325], [-8.027, 4.634, -5.325], [-2.007, 8.11, -5.325], [-2.007, 1.158, -5.325], [-4.013, 4.634, -5.325], [-6.02, -1.158, -4.506], [-8.027, 2.317, -4.506], [-4.013, 9.268, -4.506], [-4.013, 2.317, -4.506], [-6.02, 5.793, -4.506], [-10.033, 5.793, -4.506], [-10.033, -1.158, -4.506], [-2.007, 5.793, -4.506], [-6.02, -1.158, -2.048], [-8.027, 2.317, -2.048], [-4.013, 9.268, -2.048], [-4.013, 2.317, -2.048], [-6.02, 5.793, -2.048], [-10.033, 5.793, -2.048], [-10.033, -1.158, -2.048], [-2.007, 5.793, -2.048], [-4.013, 0.0, -1.229], [-6.02, 3.476, -1.229], [-2.007, 10.427, -1.229], [-2.007, 3.476, -1.229], [-4.013, 6.951, -1.229], [-8.027, 6.951, -1.229], [-8.027, 0.0, -1.229], [-10.033, 3.476, -1.229], [-4.013, 0.0, 1.229], [-6.02, 3.476, 1.229], [-2.007, 10.427, 1.229], [-2.007, 3.476, 1.229], [-4.013, 6.951, 1.229], [-8.027, 6.951, 1.229], [-8.027, 0.0, 1.229], [-10.033, 3.476, 1.229], [-2.007, 1.158, 2.048], [-4.013, 4.634, 2.048], [-8.027, -2.317, 2.048], [-10.033, 1.158, 2.048], [-2.007, 8.11, 2.048], [-6.02, 8.11, 2.048], [-6.02, 1.158, 2.048], [-8.027, 4.634, 2.048], [-2.007, 1.158, 4.506], [-4.013, 4.634, 4.506], [-8.027, -2.317, 4.506], [-10.033, 1.158, 4.506], [-2.007, 8.11, 4.506], [-6.02, 8.11, 4.506], [-6.02, 1.158, 4.506], [-8.027, 4.634, 4.506], [-10.033, -1.158, 5.325], [-2.007, 5.793, 5.325], [-6.02, -1.158, 5.325], [-8.027, 2.317, 5.325], [-10.033, 5.793, 5.325], [-4.013, 9.268, 5.325], [-4.013, 2.317, 5.325], [-6.02, 5.793, 5.325], [-4.002, 2.316, 7.772], [-6.05, -1.159, 7.777], [-4.009, 9.252, 7.785], [-8.034, 2.309, 7.79], [-10.034, -1.182, 7.79], [-6.028, 5.813, 7.798], [-10.056, 5.803, 7.799], [-1.999, 5.801, 7.804], [-4.027, -0.018, 8.545], [-6.015, 3.479, 8.573], [-1.992, 3.472, 8.603], [-8.055, 6.962, 8.641], [-8.047, -0.004, 8.644], [-10.018, 3.494, 8.654], [-4.012, 6.947, 8.668], [-2.032, 10.412, 8.68], [-4.103, -0.042, 10.98], [-5.968, 3.507, 11.028], [-1.975, 3.445, 11.068], [-8.082, 6.973, 11.118], [-8.009, 0.011, 11.135], [-9.954, 3.52, 11.143], [-4.004, 6.959, 11.167], [-0.102, -0.02, 11.196], [-5.991, 1.207, 11.938], [-2.208, 1.127, 11.958], [-10.017, 1.168, 11.964], [-3.934, 4.579, 12.004], [-6.081, 8.13, 12.046], [-7.882, 4.685, 12.072], [-8.151, -2.295, 12.066], [-1.95, 8.084, 12.129], [-5.477, 2.958, 14.146], [-3.881, 9.142, 14.2], [-9.616, 4.156, 14.239], [-4.684, 6.075, 14.252], [-11.342, 6.334, 14.261], [-3.525, 0.951, 14.272], [-6.032, -0.136, 14.262], [-8.743, 7.195, 14.278], [-1.01, 1.744, 14.278], [-2.912, 3.996, 14.325], [-8.495, -1.229, 14.35], [-2.119, 6.954, 14.394], [-10.525, 1.307, 14.432], [-7.165, 5.073, 14.466], [-6.308, 8.22, 14.494], [-0.662, 3.21, 16.422], [-5.675, 1.453, 16.483], [-10.016, 2.724, 16.49], [-5.046, 4.47, 16.494], [-8.195, 0.582, 16.41], [-1.41, 0.154, 16.514], [-6.421, -1.581, 16.527], [-4.221, 7.57, 16.545], [-9.211, 5.733, 16.554], [-3.194, 2.351, 16.511], [-1.702, 8.42, 16.545], [-8.928, -2.527, 16.544], [-3.922, -0.638, 16.574], [-7.5, 3.549, 16.558], [-2.53, 5.371, 16.574], [-6.717, 6.654, 16.626], [-3.808, 9.063, 18.771], [-6.073, -0.056, 18.757], [-8.83, 7.331, 18.769], [-1.049, 1.666, 18.729], [-5.342, 2.95, 18.76], [-10.358, 1.209, 18.736], [-4.588, 6.003, 18.749], [-9.601, 4.247, 18.772], [-2.076, 6.878, 18.788], [-6.32, 8.218, 18.794], [-7.098, 5.122, 18.802], [-11.33, 6.439, 18.795], [-3.55, 0.815, 18.813], [-8.579, -0.934, 18.736], [-2.839, 3.82, 18.771], [-7.851, 2.056, 18.74], [-3.927, -0.71, 21.035], [-8.212, 0.556, 21.013], [-8.942, -2.452, 21.01], [-3.202, 2.309, 21.041], [-7.462, 3.595, 21.004], [-2.451, 5.338, 21.0], [-6.691, 6.678, 20.999], [-1.671, 8.398, 21.024], [-4.182, 7.523, 20.985], [-6.434, -1.556, 21.035], [-9.194, 5.803, 20.974], [-1.412, 0.155, 21.002], [-5.705, 1.433, 21.037], [-0.702, 3.159, 20.96], [-4.961, 4.485, 20.978], [-9.972, 2.709, 20.98]]}, "structure_relaxed_in_r2scan": {"lattice_angstrom": [[-2.007, 10.427, 0.0], [-10.033, -3.476, 0.0], [1.873, 0.472, 39.728]], "species": ["Mg", "Mg", "Mg", "Mg", "Mg", "Mg", "Mg", "Pd", "Pd", "Pd", "Pd", "Mg", "Pd", "Pd", "Pd", "Pd", "Pd", "Pd", "Ge", "Pd", "Pd", "Pd", "Mg", "Pd", "Mg", "Mg", "Pd", "Mg", "Mg", "Mg", "Mg", "Ge", "Ge", "Ge", "Ge", "Ge", "Ge", "Ge", "Ge", "Ge", "Ge", "Ge", "Ge", "Ge", "Ge", "Ge", "Ge", "Ge", "Ge", "Ge", "Ge", "Ge", "Ge", "Ge", "Ge", "Ge", "Ge", "Ge", "Ge", "Ge", "Ge", "Ge", "Ge", "Ge", "Ge", "Ge", "Ge", "Ge", "Ge", "Ge", "Ge", "Ge", "Ge", "Ge", "Ge", "Ge", "Ge", "Ge", "Ge", "Ge", "Ge", "Ge", "Ge", "Ge", "Ge", "Ge", "Ge", "Ge", "Ge", "Ge", "Ge", "Ge", "Ge", "Ge", "Ge", "Ge", "Ge", "Ge", "Ge", "Ge", "Ge", "Ge", "Ge", "Ge", "Ge", "Ge", "Ge", "Ge", "Ge", "Ge", "Ge", "Ge", "Ge", "Ge", "Ge", "Ge", "Ge", "Ge", "Ge", "Ge", "Ge", "Ge", "Ge", "Ge", "Ge", "Ge", "Ge", "Ge", "Ge", "Ge", "Ge", "Ge", "Ge", "Ge", "Ge", "Ge", "Ge", "Ge", "Ge", "Ge", "Ge", "Ge", "Ge", "Ge", "Ge", "Ge", "Ge", "Ge", "Ge", "Ge", "Ge", "Ge", "Ge", "Ge", "Ge", "Ge", "Ge", "Ge", "Ge", "Mg", "Mg", "Mg", "Mg", "Pd", "Pd", "Mg", "Mg", "Mg", "Pd", "Pd", "Pd", "Ge", "Pd", "Pd", "Pd", "Pd", "Pd", "Pd", "Mg", "Pd", "Pd", "Pd", "Pd", "Mg", "Mg", "Mg", "Mg", "Mg", "Mg", "Mg", "Mg", "Mg", "Mg", "Mg", "Mg", "Mg", "Mg", "Mg", "Pd", "Pd", "Pd", "Pd", "Pd", "Pd", "Pd", "Pd", "Mg", "Mg", "Mg", "Mg", "Mg", "Mg", "Mg", "Mg", "Pd", "Pd", "Pd", "Pd", "Pd", "Pd", "Pd", "Pd"], "cartesian_positions_angstrom": [[-11.371, 3.782, -16.598], [-5.521, 8.54, -16.53], [-2.125, 4.12, -16.547], [-10.576, 6.878, -16.532], [-7.145, 2.52, -16.5], [-6.354, 5.48, -16.52], [-2.853, 1.125, -16.471], [-3.834, 6.342, -16.528], [-8.868, 4.674, -16.532], [-9.653, 1.574, -16.515], [-4.622, 3.319, -16.488], [-7.878, -0.58, -16.39], [-8.049, 7.699, -16.456], [-10.404, -1.448, -16.48], [-3.008, 9.452, -16.466], [-5.371, 0.274, -16.392], [-1.729, 5.69, -14.474], [-10.901, 5.347, -14.435], [-5.565, -1.282, -14.39], [-5.928, 6.939, -14.378], [-7.55, 1.205, -14.309], [-3.122, -0.509, -14.28], [-5.017, 1.741, -14.245], [-2.514, 2.532, -14.235], [-10.046, 0.138, -14.24], [-9.319, 3.21, -14.262], [-6.723, 4.073, -14.244], [-3.365, 7.837, -14.24], [-8.452, 6.257, -14.213], [-4.163, 4.778, -14.201], [-0.557, 0.519, -14.116], [-6.075, 5.796, -12.099], [-7.876, 2.293, -12.034], [-10.191, 5.75, -12.045], [-1.938, 5.762, -12.015], [-4.103, 9.312, -11.971], [-6.037, -1.184, -11.933], [-3.816, 2.326, -11.919], [-10.056, -1.21, -11.914], [-5.911, 3.491, -11.154], [-4.016, 6.935, -11.154], [-8.098, 6.893, -11.13], [-8.038, -0.022, -11.12], [-9.974, 3.455, -11.122], [-4.046, 0.013, -11.042], [-2.069, 10.399, -11.018], [-1.918, 3.509, -10.982], [-5.989, 3.482, -8.645], [-4.003, 6.954, -8.653], [-8.04, 6.932, -8.64], [-8.016, -0.001, -8.63], [-10.0, 3.464, -8.634], [-4.034, -0.003, -8.582], [-12.052, 6.95, -8.567], [-1.994, 3.491, -8.542], [-6.022, 8.096, -7.809], [-8.004, 4.624, -7.803], [-1.991, 8.095, -7.805], [-6.027, 1.171, -7.791], [-8.023, -2.316, -7.797], [-4.012, 4.652, -7.787], [-10.007, 1.16, -7.781], [-2.022, 1.16, -7.777], [-8.027, -2.317, -5.325], [-10.033, 1.158, -5.325], [-6.02, 8.11, -5.325], [-6.02, 1.158, -5.325], [-8.027, 4.634, -5.325], [-2.007, 8.11, -5.325], [-2.007, 1.158, -5.325], [-4.013, 4.634, -5.325], [-6.02, -1.158, -4.506], [-8.027, 2.317, -4.506], [-4.013, 9.268, -4.506], [-4.013, 2.317, -4.506], [-6.02, 5.793, -4.506], [-10.033, 5.793, -4.506], [-10.033, -1.158, -4.506], [-2.007, 5.793, -4.506], [-6.02, -1.158, -2.048], [-8.027, 2.317, -2.048], [-4.013, 9.268, -2.048], [-4.013, 2.317, -2.048], [-6.02, 5.793, -2.048], [-10.033, 5.793, -2.048], [-10.033, -1.158, -2.048], [-2.007, 5.793, -2.048], [-4.013, 0.0, -1.229], [-6.02, 3.476, -1.229], [-2.007, 10.427, -1.229], [-2.007, 3.476, -1.229], [-4.013, 6.951, -1.229], [-8.027, 6.951, -1.229], [-8.027, 0.0, -1.229], [-10.033, 3.476, -1.229], [-4.013, 0.0, 1.229], [-6.02, 3.476, 1.229], [-2.007, 10.427, 1.229], [-2.007, 3.476, 1.229], [-4.013, 6.951, 1.229], [-8.027, 6.951, 1.229], [-8.027, 0.0, 1.229], [-10.033, 3.476, 1.229], [-2.007, 1.158, 2.048], [-4.013, 4.634, 2.048], [-8.027, -2.317, 2.048], [-10.033, 1.158, 2.048], [-2.007, 8.11, 2.048], [-6.02, 8.11, 2.048], [-6.02, 1.158, 2.048], [-8.027, 4.634, 2.048], [-2.007, 1.158, 4.506], [-4.013, 4.634, 4.506], [-8.027, -2.317, 4.506], [-10.033, 1.158, 4.506], [-2.007, 8.11, 4.506], [-6.02, 8.11, 4.506], [-6.02, 1.158, 4.506], [-8.027, 4.634, 4.506], [-10.033, -1.158, 5.325], [-2.007, 5.793, 5.325], [-6.02, -1.158, 5.325], [-8.027, 2.317, 5.325], [-10.033, 5.793, 5.325], [-4.013, 9.268, 5.325], [-4.013, 2.317, 5.325], [-6.02, 5.793, 5.325], [-4.0, 2.315, 7.778], [-6.048, -1.16, 7.782], [-4.016, 9.25, 7.788], [-8.032, 2.315, 7.798], [-10.028, -1.171, 7.791], [-6.037, 5.807, 7.806], [-10.057, 5.801, 7.804], [-2.006, 5.806, 7.81], [-4.027, -0.017, 8.542], [-6.01, 3.477, 8.57], [-1.988, 3.478, 8.584], [-8.062, 6.962, 8.636], [-8.039, 0.001, 8.632], [-10.022, 3.493, 8.643], [-4.026, 6.948, 8.655], [-2.039, 10.42, 8.646], [-4.106, -0.034, 10.982], [-5.963, 3.504, 11.022], [-1.978, 3.462, 11.044], [-8.092, 6.971, 11.126], [-8.02, 0.023, 11.123], [-9.969, 3.533, 11.134], [-4.016, 6.967, 11.158], [-0.114, -0.015, 11.154], [-5.999, 1.209, 11.917], [-2.21, 1.148, 11.92], [-10.022, 1.182, 11.938], [-3.928, 4.59, 11.976], [-6.096, 8.141, 12.018], [-7.876, 4.676, 12.05], [-8.185, -2.29, 12.035], [-1.958, 8.107, 12.104], [-5.483, 2.958, 14.122], [-3.884, 9.123, 14.207], [-9.628, 4.167, 14.217], [-4.683, 6.064, 14.246], [-11.358, 6.349, 14.251], [-3.53, 0.942, 14.236], [-6.032, -0.137, 14.245], [-8.763, 7.216, 14.27], [-1.026, 1.732, 14.253], [-2.917, 3.986, 14.289], [-8.525, -1.207, 14.313], [-2.119, 6.961, 14.383], [-10.507, 1.28, 14.395], [-7.179, 5.079, 14.442], [-6.319, 8.213, 14.478], [-0.68, 3.202, 16.399], [-5.681, 1.45, 16.488], [-10.04, 2.729, 16.464], [-5.049, 4.453, 16.474], [-8.206, 0.582, 16.397], [-1.43, 0.157, 16.496], [-6.431, -1.572, 16.521], [-4.224, 7.562, 16.536], [-9.224, 5.754, 16.539], [-3.199, 2.352, 16.477], [-1.705, 8.422, 16.527], [-8.941, -2.518, 16.507], [-3.928, -0.642, 16.554], [-7.515, 3.552, 16.541], [-2.537, 5.365, 16.54], [-6.722, 6.649, 16.606], [-3.795, 9.06, 18.76], [-6.065, -0.058, 18.75], [-8.812, 7.322, 18.754], [-1.043, 1.669, 18.702], [-5.338, 2.944, 18.745], [-10.35, 1.202, 18.702], [-4.584, 5.995, 18.736], [-9.594, 4.239, 18.746], [-2.076, 6.869, 18.76], [-6.307, 8.219, 18.786], [-7.089, 5.117, 18.789], [-11.32, 6.448, 18.779], [-3.538, 0.817, 18.802], [-8.573, -0.947, 18.715], [-2.838, 3.82, 18.746], [-7.844, 2.048, 18.722], [-3.89, -0.722, 21.037], [-8.176, 0.539, 20.987], [-8.902, -2.464, 20.993], [-3.164, 2.287, 21.037], [-7.434, 3.586, 20.983], [-2.418, 5.323, 20.979], [-6.651, 6.669, 20.992], [-1.627, 8.388, 21.003], [-4.136, 7.516, 20.981], [-6.398, -1.566, 21.016], [-9.157, 5.792, 20.949], [-1.37, 0.137, 20.993], [-5.668, 1.428, 21.022], [-0.671, 3.14, 20.937], [-4.927, 4.46, 20.959], [-9.94, 2.69, 20.952]]}}, {"contact_face": "(210)", "contact_strains_percent": [-1.5, -4.6], "area_angstrom2": 83.7, "formula": "Ge88Mg36Pd35", "electron_barrier_eV": 0.68, "hole_barrier_eV": -0.03, "interface_energy_J_per_m2": 0.63, "rough_electron_barriers_at_the_semiconductors_upper_and_lower_faces_from_the_field_in_its_middle_eV": [0.77, 0.59], "k_mesh": [4, 2, 1], "largest_force_eV_per_angstrom": 0.046, "relaxation_settled": true, "thickest_mixed_layer_angstrom": 0.0, "contact_atoms": 71, "contact_atoms_over_3.6_angstrom_from_the_semiconductors": 46, "structure_from_the_learned_potential": {"lattice_angstrom": [[0.0, 6.951, 0.0], [-12.04, 0.0, 0.0], [2.999, 3.108, 37.5]], "species": ["Mg", "Mg", "Mg", "Mg", "Pd", "Pd", "Pd", "Pd", "Mg", "Mg", "Mg", "Mg", "Pd", "Pd", "Pd", "Pd", "Mg", "Mg", "Mg", "Mg", "Ge", "Ge", "Ge", "Ge", "Ge", "Ge", "Ge", "Ge", "Ge", "Ge", "Ge", "Ge", "Ge", "Ge", "Ge", "Ge", "Ge", "Ge", "Ge", "Ge", "Ge", "Ge", "Ge", "Ge", "Ge", "Ge", "Ge", "Ge", "Ge", "Ge", "Ge", "Ge", "Ge", "Ge", "Ge", "Ge", "Ge", "Ge", "Ge", "Ge", "Ge", "Ge", "Ge", "Ge", "Ge", "Ge", "Ge", "Ge", "Ge", "Ge", "Ge", "Ge", "Ge", "Ge", "Ge", "Ge", "Ge", "Ge", "Ge", "Ge", "Ge", "Ge", "Ge", "Ge", "Ge", "Ge", "Ge", "Ge", "Ge", "Ge", "Ge", "Ge", "Ge", "Ge", "Ge", "Ge", "Ge", "Ge", "Ge", "Ge", "Ge", "Ge", "Ge", "Ge", "Ge", "Ge", "Ge", "Ge", "Pd", "Pd", "Pd", "Mg", "Mg", "Mg", "Mg", "Pd", "Pd", "Pd", "Pd", "Mg", "Mg", "Mg", "Mg", "Pd", "Pd", "Pd", "Pd", "Mg", "Mg", "Mg", "Mg", "Pd", "Pd", "Pd", "Pd", "Mg", "Mg", "Mg", "Mg", "Pd", "Pd", "Pd", "Pd", "Mg", "Mg", "Mg", "Mg", "Pd", "Pd", "Pd", "Pd", "Mg", "Mg", "Mg", "Mg", "Pd", "Pd", "Pd", "Pd"], "cartesian_positions_angstrom": [[-1.999, 2.845, -16.688], [-5.026, 2.86, -16.707], [-11.006, 2.854, -16.704], [-8.014, 2.858, -16.71], [-3.509, 5.007, -15.962], [-0.486, 5.003, -15.963], [-6.538, 5.003, -15.989], [-9.49, 5.0, -15.991], [-8.017, 0.156, -15.182], [-10.954, 0.071, -14.989], [-5.08, 0.074, -14.989], [-1.998, 0.012, -14.804], [-3.594, 2.161, -14.574], [-0.399, 2.161, -14.574], [-6.617, 2.278, -14.514], [-9.417, 2.278, -14.512], [-1.998, 4.078, -13.898], [-5.002, 4.252, -13.906], [-11.033, 4.253, -13.906], [-8.017, 4.519, -13.759], [-8.015, 2.185, -12.205], [-0.051, 2.275, -12.076], [-3.942, 2.275, -12.075], [-10.033, 5.828, -12.004], [-5.998, 5.827, -12.002], [-1.997, 5.837, -11.95], [-10.004, 3.419, -11.163], [-6.029, 3.42, -11.16], [-8.015, 6.922, -11.107], [-12.035, 6.958, -11.066], [-3.999, 6.959, -11.065], [-1.996, 3.479, -11.017], [-6.022, 3.468, -8.666], [-10.02, 3.468, -8.668], [-8.021, 6.951, -8.625], [-4.017, 0.011, -8.604], [-12.025, 0.011, -8.604], [-2.001, 3.482, -8.576], [-8.021, 4.626, -7.802], [-4.026, 4.636, -7.791], [-12.016, 4.636, -7.791], [-6.022, 1.167, -7.786], [-10.021, 1.168, -7.787], [-2.001, 1.156, -7.778], [-6.02, 1.158, -5.325], [-8.027, 4.634, -5.325], [-2.007, 1.158, -5.325], [-4.013, 4.634, -5.325], [-10.033, 1.158, -5.325], [0.0, 4.634, -5.325], [-4.013, 2.317, -4.506], [-6.02, 5.793, -4.506], [0.0, 2.317, -4.506], [-2.007, 5.793, -4.506], [-8.027, 2.317, -4.506], [-10.033, 5.793, -4.506], [-4.013, 2.317, -2.048], [-6.02, 5.793, -2.048], [0.0, 2.317, -2.048], [-2.007, 5.793, -2.048], [-8.027, 2.317, -2.048], [-10.033, 5.793, -2.048], [-2.007, 3.476, -1.229], [-4.013, 6.951, -1.229], [-10.033, 3.476, -1.229], [0.0, 6.951, -1.229], [-6.02, 3.476, -1.229], [-8.027, 6.951, -1.229], [-2.007, 3.476, 1.229], [-4.013, 6.951, 1.229], [-10.033, 3.476, 1.229], [0.0, 6.951, 1.229], [-6.02, 3.476, 1.229], [-8.027, 6.951, 1.229], [0.0, 4.634, 2.048], [-2.007, 1.158, 2.048], [-8.027, 4.634, 2.048], [-10.033, 1.158, 2.048], [-4.013, 4.634, 2.048], [-6.02, 1.158, 2.048], [0.0, 4.634, 4.506], [-2.007, 1.158, 4.506], [-8.027, 4.634, 4.506], [-10.033, 1.158, 4.506], [-4.013, 4.634, 4.506], [-6.02, 1.158, 4.506], [-10.033, 5.793, 5.325], [0.0, 2.317, 5.325], [-6.02, 5.793, 5.325], [-8.027, 2.317, 5.325], [-2.007, 5.793, 5.325], [-4.013, 2.317, 5.325], [-1.927, 5.83, 7.707], [-4.008, 2.319, 7.764], [-6.105, 5.826, 7.775], [-0.017, 2.258, 7.827], [-10.013, 5.868, 7.817], [-8.032, 2.237, 7.94], [-3.996, 6.908, 8.429], [-2.018, 3.525, 8.526], [-10.088, 3.517, 8.571], [-5.971, 3.504, 8.6], [-0.003, 6.917, 8.855], [-8.032, 6.883, 9.036], [-3.91, 6.295, 10.786], [-2.189, 4.309, 10.866], [-10.696, 4.112, 10.9], [-5.306, 4.013, 10.95], [-0.288, 6.015, 11.166], [-9.338, 6.184, 11.264], [-6.552, 6.186, 11.291], [-11.006, 1.308, 11.846], [-8.011, 1.462, 11.884], [-2.012, 1.23, 11.861], [-5.086, 1.346, 12.12], [-0.5, 3.438, 12.567], [-3.516, 3.326, 12.713], [-9.479, 3.427, 12.888], [-6.583, 3.454, 12.944], [-8.026, 5.627, 13.516], [-1.988, 5.58, 13.48], [-5.028, 5.604, 13.521], [-11.003, 5.616, 13.505], [-0.506, 0.782, 14.096], [-9.517, 0.805, 14.177], [-6.559, 0.79, 14.256], [-3.492, 0.756, 14.259], [-5.002, 2.887, 15.027], [-8.047, 2.891, 15.106], [-11.068, 2.889, 14.96], [-1.989, 2.891, 14.94], [-3.494, 5.016, 15.693], [-6.533, 5.016, 15.746], [-9.551, 5.014, 15.745], [-0.491, 5.018, 15.727], [-5.014, 0.187, 16.415], [-8.051, 0.184, 16.436], [-11.044, 0.206, 16.379], [-1.984, 0.197, 16.398], [-3.489, 2.32, 17.19], [-6.521, 2.305, 17.209], [-9.563, 2.315, 17.217], [-0.501, 2.324, 17.178], [-5.008, 4.424, 17.934], [-8.05, 4.42, 17.975], [-11.046, 4.426, 17.984], [-1.989, 4.43, 17.946], [-3.502, 6.554, 18.587], [-6.522, 6.546, 18.597], [-9.55, 6.561, 18.61], [-0.496, 6.568, 18.602], [-5.01, 1.723, 19.338], [-8.035, 1.722, 19.368], [-11.048, 1.737, 19.377], [-2.0, 1.732, 19.36], [-3.496, 3.828, 20.159], [-6.531, 3.822, 20.162], [-9.541, 3.811, 20.276], [-0.5, 3.817, 20.272]]}, "structure_relaxed_in_r2scan": {"lattice_angstrom": [[0.0, 6.951, 0.0], [-12.04, 0.0, 0.0], [2.982, 3.231, 37.49]], "species": ["Mg", "Mg", "Mg", "Mg", "Pd", "Pd", "Pd", "Pd", "Mg", "Mg", "Mg", "Mg", "Pd", "Pd", "Pd", "Pd", "Mg", "Mg", "Mg", "Mg", "Ge", "Ge", "Ge", "Ge", "Ge", "Ge", "Ge", "Ge", "Ge", "Ge", "Ge", "Ge", "Ge", "Ge", "Ge", "Ge", "Ge", "Ge", "Ge", "Ge", "Ge", "Ge", "Ge", "Ge", "Ge", "Ge", "Ge", "Ge", "Ge", "Ge", "Ge", "Ge", "Ge", "Ge", "Ge", "Ge", "Ge", "Ge", "Ge", "Ge", "Ge", "Ge", "Ge", "Ge", "Ge", "Ge", "Ge", "Ge", "Ge", "Ge", "Ge", "Ge", "Ge", "Ge", "Ge", "Ge", "Ge", "Ge", "Ge", "Ge", "Ge", "Ge", "Ge", "Ge", "Ge", "Ge", "Ge", "Ge", "Ge", "Ge", "Ge", "Ge", "Ge", "Ge", "Ge", "Ge", "Ge", "Ge", "Ge", "Ge", "Ge", "Ge", "Ge", "Ge", "Ge", "Ge", "Ge", "Ge", "Pd", "Pd", "Pd", "Mg", "Mg", "Mg", "Mg", "Pd", "Pd", "Pd", "Pd", "Mg", "Mg", "Mg", "Mg", "Pd", "Pd", "Pd", "Pd", "Mg", "Mg", "Mg", "Mg", "Pd", "Pd", "Pd", "Pd", "Mg", "Mg", "Mg", "Mg", "Pd", "Pd", "Pd", "Pd", "Mg", "Mg", "Mg", "Mg", "Pd", "Pd", "Pd", "Pd", "Mg", "Mg", "Mg", "Mg", "Pd", "Pd", "Pd", "Pd"], "cartesian_positions_angstrom": [[-1.993, 2.81, -16.656], [-5.023, 2.835, -16.686], [-10.995, 2.822, -16.684], [-8.005, 2.83, -16.701], [-3.502, 5.008, -15.932], [-0.477, 5.004, -15.937], [-6.532, 4.998, -15.941], [-9.48, 4.993, -15.949], [-8.01, 0.159, -15.168], [-10.946, 0.084, -14.947], [-5.073, 0.089, -14.942], [-1.99, 0.04, -14.764], [-3.604, 2.19, -14.552], [-0.386, 2.183, -14.552], [-6.616, 2.297, -14.491], [-9.399, 2.294, -14.498], [-1.988, 4.102, -13.879], [-5.003, 4.27, -13.86], [-11.019, 4.26, -13.871], [-8.014, 4.524, -13.708], [-8.034, 2.198, -12.174], [-0.054, 2.296, -12.045], [-3.967, 2.284, -12.049], [-10.035, 5.855, -11.973], [-6.014, 5.854, -11.968], [-2.014, 5.856, -11.923], [-10.019, 3.433, -11.139], [-6.036, 3.43, -11.142], [-8.026, 6.941, -11.073], [-12.045, 6.969, -11.059], [-4.012, 6.967, -11.045], [-2.012, 3.478, -11.011], [-6.027, 3.479, -8.645], [-10.027, 3.479, -8.642], [-8.025, 6.96, -8.604], [-4.019, 0.018, -8.589], [-12.031, 0.018, -8.598], [-2.007, 3.489, -8.565], [-8.026, 4.631, -7.803], [-4.027, 4.64, -7.793], [-12.025, 4.641, -7.794], [-6.024, 1.172, -7.787], [-10.028, 1.171, -7.789], [-2.004, 1.161, -7.78], [-6.02, 1.158, -5.325], [-8.027, 4.634, -5.325], [-2.007, 1.158, -5.325], [-4.013, 4.634, -5.325], [-10.033, 1.158, -5.325], [0.0, 4.634, -5.325], [-4.013, 2.317, -4.506], [-6.02, 5.793, -4.506], [0.0, 2.317, -4.506], [-2.007, 5.793, -4.506], [-8.027, 2.317, -4.506], [-10.033, 5.793, -4.506], [-4.013, 2.317, -2.048], [-6.02, 5.793, -2.048], [0.0, 2.317, -2.048], [-2.007, 5.793, -2.048], [-8.027, 2.317, -2.048], [-10.033, 5.793, -2.048], [-2.007, 3.476, -1.229], [-4.013, 6.951, -1.229], [-10.033, 3.476, -1.229], [0.0, 6.951, -1.229], [-6.02, 3.476, -1.229], [-8.027, 6.951, -1.229], [-2.007, 3.476, 1.229], [-4.013, 6.951, 1.229], [-10.033, 3.476, 1.229], [0.0, 6.951, 1.229], [-6.02, 3.476, 1.229], [-8.027, 6.951, 1.229], [0.0, 4.634, 2.048], [-2.007, 1.158, 2.048], [-8.027, 4.634, 2.048], [-10.033, 1.158, 2.048], [-4.013, 4.634, 2.048], [-6.02, 1.158, 2.048], [0.0, 4.634, 4.506], [-2.007, 1.158, 4.506], [-8.027, 4.634, 4.506], [-10.033, 1.158, 4.506], [-4.013, 4.634, 4.506], [-6.02, 1.158, 4.506], [-10.033, 5.793, 5.325], [0.0, 2.317, 5.325], [-6.02, 5.793, 5.325], [-8.027, 2.317, 5.325], [-2.007, 5.793, 5.325], [-4.013, 2.317, 5.325], [-1.93, 5.835, 7.71], [-4.002, 2.326, 7.764], [-6.089, 5.828, 7.779], [-0.016, 2.251, 7.829], [-10.009, 5.859, 7.812], [-8.03, 2.234, 7.942], [-3.988, 6.911, 8.436], [-2.014, 3.523, 8.511], [-10.083, 3.503, 8.556], [-5.968, 3.501, 8.582], [0.009, 6.9, 8.828], [-8.026, 6.868, 8.999], [-3.909, 6.234, 10.79], [-2.188, 4.272, 10.849], [-10.691, 4.078, 10.878], [-5.29, 4.007, 10.927], [-0.291, 5.979, 11.149], [-9.34, 6.148, 11.239], [-6.607, 6.139, 11.262], [-11.018, 1.262, 11.832], [-8.033, 1.437, 11.847], [-2.004, 1.211, 11.831], [-5.097, 1.294, 12.082], [-0.475, 3.413, 12.581], [-3.532, 3.269, 12.69], [-9.493, 3.392, 12.872], [-6.596, 3.396, 12.912], [-8.031, 5.6, 13.495], [-1.996, 5.556, 13.443], [-5.037, 5.569, 13.497], [-11.005, 5.606, 13.482], [-0.514, 0.764, 14.1], [-9.524, 0.792, 14.178], [-6.568, 0.76, 14.24], [-3.501, 0.706, 14.227], [-5.004, 2.861, 14.996], [-8.05, 2.887, 15.096], [-11.068, 2.882, 14.965], [-2.005, 2.871, 14.917], [-3.508, 4.994, 15.678], [-6.525, 5.008, 15.73], [-9.554, 5.013, 15.721], [-0.506, 5.009, 15.682], [-5.017, 0.192, 16.395], [-8.059, 0.188, 16.434], [-11.048, 0.203, 16.383], [-1.994, 0.193, 16.385], [-3.495, 2.332, 17.189], [-6.515, 2.322, 17.195], [-9.565, 2.328, 17.215], [-0.52, 2.33, 17.166], [-5.007, 4.448, 17.938], [-8.06, 4.452, 17.972], [-11.052, 4.453, 17.978], [-1.997, 4.46, 17.942], [-3.514, 6.599, 18.578], [-6.521, 6.588, 18.591], [-9.557, 6.596, 18.631], [-0.509, 6.604, 18.61], [-5.014, 1.788, 19.349], [-8.041, 1.777, 19.369], [-11.054, 1.789, 19.374], [-2.01, 1.788, 19.369], [-3.497, 3.904, 20.187], [-6.539, 3.895, 20.164], [-9.553, 3.885, 20.294], [-0.513, 3.891, 20.286]]}}, {"contact_face": "(210)", "contact_strains_percent": [-1.5, -4.6], "area_angstrom2": 83.7, "formula": "Ge89Mg37Pd34", "electron_barrier_eV": 0.61, "hole_barrier_eV": 0.04, "interface_energy_J_per_m2": 0.63, "depth_of_the_deepest_atom_whose_bonding_differs_from_the_bulks_angstrom": 4.0, "k_mesh": [4, 2, 1], "largest_force_eV_per_angstrom": 0.048, "relaxation_settled": true, "thickest_mixed_layer_angstrom": 0.3, "contact_atoms": 71, "contact_atoms_over_3.6_angstrom_from_the_semiconductors": 46, "structure_from_the_learned_potential": {"lattice_angstrom": [[0.0, 6.951, 0.0], [-12.04, 0.0, 0.0], [-1.991, -0.685, 37.747]], "species": ["Mg", "Mg", "Mg", "Mg", "Pd", "Pd", "Pd", "Pd", "Mg", "Mg", "Mg", "Mg", "Pd", "Pd", "Pd", "Pd", "Mg", "Mg", "Mg", "Mg", "Ge", "Ge", "Ge", "Ge", "Ge", "Ge", "Ge", "Ge", "Ge", "Ge", "Ge", "Ge", "Ge", "Ge", "Ge", "Ge", "Ge", "Ge", "Ge", "Ge", "Ge", "Ge", "Ge", "Ge", "Ge", "Ge", "Ge", "Ge", "Ge", "Ge", "Ge", "Ge", "Ge", "Ge", "Ge", "Ge", "Ge", "Ge", "Ge", "Ge", "Ge", "Ge", "Ge", "Ge", "Ge", "Ge", "Ge", "Ge", "Ge", "Ge", "Ge", "Ge", "Ge", "Ge", "Ge", "Ge", "Ge", "Ge", "Ge", "Ge", "Ge", "Ge", "Ge", "Ge", "Ge", "Ge", "Ge", "Ge", "Ge", "Ge", "Ge", "Ge", "Ge", "Ge", "Ge", "Ge", "Ge", "Ge", "Ge", "Ge", "Ge", "Ge", "Ge", "Ge", "Mg", "Ge", "Ge", "Ge", "Ge", "Ge", "Pd", "Pd", "Mg", "Mg", "Mg", "Mg", "Pd", "Pd", "Pd", "Pd", "Mg", "Mg", "Mg", "Mg", "Pd", "Pd", "Pd", "Pd", "Mg", "Mg", "Mg", "Mg", "Pd", "Pd", "Pd", "Pd", "Mg", "Mg", "Mg", "Mg", "Pd", "Pd", "Pd", "Pd", "Mg", "Mg", "Mg", "Mg", "Pd", "Pd", "Pd", "Pd", "Mg", "Mg", "Mg", "Mg", "Pd", "Pd", "Pd", "Pd"], "cartesian_positions_angstrom": [[-6.029, 1.656, -16.717], [-9.058, 1.642, -16.722], [-2.999, 1.642, -16.723], [-0.01, 1.636, -16.72], [-7.538, 6.448, -16.001], [-4.518, 6.449, -16.003], [-10.564, 6.446, -16.028], [-1.493, 6.446, -16.028], [-0.011, 4.354, -15.233], [-2.959, 4.419, -15.078], [-9.101, 4.424, -15.063], [-6.026, 4.486, -14.846], [-7.616, 2.338, -14.595], [-4.434, 2.332, -14.594], [-10.643, 2.24, -14.534], [-1.42, 2.237, -14.529], [-6.031, 0.407, -13.927], [-9.036, 0.243, -13.918], [-3.025, 0.228, -13.917], [-0.008, 6.95, -13.816], [-12.03, 2.316, -12.203], [-7.982, 2.32, -12.112], [-4.041, 2.32, -12.114], [-6.008, 5.693, -11.919], [-1.957, 5.76, -11.937], [-10.062, 5.758, -11.936], [-1.993, 3.421, -11.191], [-10.028, 3.421, -11.186], [-6.011, 3.407, -11.066], [-8.007, 6.94, -11.06], [-4.012, 6.942, -11.059], [-12.028, 0.037, -10.998], [-10.033, 3.469, -8.686], [-1.995, 3.469, -8.688], [-6.014, 3.467, -8.608], [-8.027, 0.008, -8.601], [-4.001, 6.959, -8.6], [-12.034, 0.015, -8.554], [-12.035, 4.618, -7.804], [-8.035, 4.628, -7.799], [-3.994, 4.628, -7.799], [-10.021, 1.181, -7.778], [-6.015, 1.156, -7.777], [-2.008, 1.181, -7.778], [-6.02, 1.158, -5.325], [-8.027, 4.634, -5.325], [-2.007, 1.158, -5.325], [-4.013, 4.634, -5.325], [-10.033, 1.158, -5.325], [0.0, 4.634, -5.325], [-4.013, 2.317, -4.506], [-6.02, 5.793, -4.506], [0.0, 2.317, -4.506], [-2.007, 5.793, -4.506], [-8.027, 2.317, -4.506], [-10.033, 5.793, -4.506], [-4.013, 2.317, -2.048], [-6.02, 5.793, -2.048], [0.0, 2.317, -2.048], [-2.007, 5.793, -2.048], [-8.027, 2.317, -2.048], [-10.033, 5.793, -2.048], [-2.007, 3.476, -1.229], [-4.013, 6.951, -1.229], [-10.033, 3.476, -1.229], [0.0, 6.951, -1.229], [-6.02, 3.476, -1.229], [-8.027, 6.951, -1.229], [-2.007, 3.476, 1.229], [-4.013, 6.951, 1.229], [-10.033, 3.476, 1.229], [0.0, 6.951, 1.229], [-6.02, 3.476, 1.229], [-8.027, 6.951, 1.229], [0.0, 4.634, 2.048], [-2.007, 1.158, 2.048], [-8.027, 4.634, 2.048], [-10.033, 1.158, 2.048], [-4.013, 4.634, 2.048], [-6.02, 1.158, 2.048], [0.0, 4.634, 4.506], [-2.007, 1.158, 4.506], [-8.027, 4.634, 4.506], [-10.033, 1.158, 4.506], [-4.013, 4.634, 4.506], [-6.02, 1.158, 4.506], [-10.033, 5.793, 5.325], [0.0, 2.317, 5.325], [-6.02, 5.793, 5.325], [-8.027, 2.317, 5.325], [-2.007, 5.793, 5.325], [-4.013, 2.317, 5.325], [-4.007, 2.324, 7.711], [-12.053, 2.324, 7.711], [-2.012, 5.746, 7.797], [-8.031, 2.25, 7.858], [-9.949, 5.847, 7.876], [-6.114, 5.848, 7.876], [-4.018, 6.964, 8.51], [-12.046, 6.963, 8.506], [-2.011, 3.401, 8.654], [-10.101, 3.492, 8.661], [-5.961, 3.493, 8.66], [-8.034, 0.054, 9.139], [-8.023, 2.807, 10.732], [-3.928, 0.566, 10.882], [-0.076, 0.564, 10.878], [-2.009, 2.436, 11.019], [-10.872, 2.877, 11.032], [-5.179, 2.885, 11.033], [-9.494, 0.685, 11.436], [-6.541, 0.69, 11.449], [-2.003, 5.703, 12.171], [-8.023, 5.556, 12.236], [-11.0, 5.521, 12.307], [-5.047, 5.524, 12.31], [-0.558, 3.507, 12.852], [-3.45, 3.511, 12.858], [-9.484, 3.443, 13.008], [-6.562, 3.445, 13.013], [-11.029, 1.297, 13.692], [-8.023, 1.283, 13.707], [-5.017, 1.298, 13.694], [-2.003, 1.337, 13.767], [-9.525, 6.14, 14.46], [-6.52, 6.14, 14.463], [-0.524, 6.153, 14.48], [-3.478, 6.153, 14.482], [-2.002, 4.013, 15.169], [-11.048, 4.013, 15.173], [-8.023, 4.022, 15.246], [-4.996, 4.014, 15.176], [-3.52, 1.893, 15.926], [-0.482, 1.892, 15.926], [-9.526, 1.902, 15.931], [-6.518, 1.902, 15.933], [-2.001, 6.721, 16.663], [-11.03, 6.722, 16.644], [-8.022, 6.736, 16.661], [-5.013, 6.723, 16.645], [-3.509, 4.584, 17.39], [-0.491, 4.584, 17.389], [-9.531, 4.601, 17.397], [-6.511, 4.602, 17.397], [-2.0, 2.484, 18.138], [-11.013, 2.49, 18.162], [-8.022, 2.5, 18.186], [-5.029, 2.49, 18.161], [-3.509, 0.366, 18.826], [-0.49, 0.365, 18.827], [-9.523, 0.364, 18.835], [-6.517, 0.364, 18.835], [-2.0, 5.187, 19.546], [-11.027, 5.187, 19.569], [-8.02, 5.186, 19.576], [-5.013, 5.187, 19.568], [-3.514, 3.084, 20.359], [-0.483, 3.084, 20.364], [-9.515, 3.105, 20.47], [-6.525, 3.104, 20.466]]}, "structure_relaxed_in_r2scan": {"lattice_angstrom": [[0.0, 6.951, 0.0], [-12.04, 0.0, 0.0], [-1.991, -0.829, 37.751]], "species": ["Mg", "Mg", "Mg", "Mg", "Pd", "Pd", "Pd", "Pd", "Mg", "Mg", "Mg", "Mg", "Pd", "Pd", "Pd", "Pd", "Mg", "Mg", "Mg", "Mg", "Ge", "Ge", "Ge", "Ge", "Ge", "Ge", "Ge", "Ge", "Ge", "Ge", "Ge", "Ge", "Ge", "Ge", "Ge", "Ge", "Ge", "Ge", "Ge", "Ge", "Ge", "Ge", "Ge", "Ge", "Ge", "Ge", "Ge", "Ge", "Ge", "Ge", "Ge", "Ge", "Ge", "Ge", "Ge", "Ge", "Ge", "Ge", "Ge", "Ge", "Ge", "Ge", "Ge", "Ge", "Ge", "Ge", "Ge", "Ge", "Ge", "Ge", "Ge", "Ge", "Ge", "Ge", "Ge", "Ge", "Ge", "Ge", "Ge", "Ge", "Ge", "Ge", "Ge", "Ge", "Ge", "Ge", "Ge", "Ge", "Ge", "Ge", "Ge", "Ge", "Ge", "Ge", "Ge", "Ge", "Ge", "Ge", "Ge", "Ge", "Ge", "Ge", "Ge", "Ge", "Mg", "Ge", "Ge", "Ge", "Ge", "Ge", "Pd", "Pd", "Mg", "Mg", "Mg", "Mg", "Pd", "Pd", "Pd", "Pd", "Mg", "Mg", "Mg", "Mg", "Pd", "Pd", "Pd", "Pd", "Mg", "Mg", "Mg", "Mg", "Pd", "Pd", "Pd", "Pd", "Mg", "Mg", "Mg", "Mg", "Pd", "Pd", "Pd", "Pd", "Mg", "Mg", "Mg", "Mg", "Pd", "Pd", "Pd", "Pd", "Mg", "Mg", "Mg", "Mg", "Pd", "Pd", "Pd", "Pd"], "cartesian_positions_angstrom": [[-6.029, 1.699, -16.694], [-9.063, 1.681, -16.705], [-2.996, 1.68, -16.706], [-0.01, 1.666, -16.718], [-7.546, 6.454, -15.976], [-4.512, 6.455, -15.976], [-10.558, 6.455, -15.98], [-1.501, 6.456, -15.98], [-0.011, 4.353, -15.225], [-2.965, 4.409, -15.04], [-9.095, 4.412, -15.027], [-6.028, 4.467, -14.81], [-7.63, 2.321, -14.576], [-4.424, 2.317, -14.575], [-10.656, 2.228, -14.514], [-1.408, 2.226, -14.513], [-6.03, 0.389, -13.918], [-9.036, 0.238, -13.876], [-3.023, 0.229, -13.872], [-0.008, 6.952, -13.774], [-12.036, 2.33, -12.183], [-8.0, 2.331, -12.086], [-4.032, 2.33, -12.086], [-6.013, 5.687, -11.898], [-1.957, 5.745, -11.895], [-10.074, 5.742, -11.897], [-1.996, 3.404, -11.158], [-10.035, 3.403, -11.156], [-6.016, 3.386, -11.065], [-8.015, 6.938, -11.053], [-4.016, 6.939, -11.049], [-12.034, 0.041, -10.982], [-10.036, 3.474, -8.663], [-1.997, 3.474, -8.664], [-6.017, 3.475, -8.604], [-8.029, 0.008, -8.588], [-4.005, 6.958, -8.586], [-12.037, 0.016, -8.536], [-12.037, 4.617, -7.803], [-8.035, 4.624, -7.8], [-3.999, 4.623, -7.801], [-10.023, 1.179, -7.779], [-6.017, 1.161, -7.782], [-2.01, 1.179, -7.779], [-6.02, 1.158, -5.325], [-8.027, 4.634, -5.325], [-2.007, 1.158, -5.325], [-4.013, 4.634, -5.325], [-10.033, 1.158, -5.325], [0.0, 4.634, -5.325], [-4.013, 2.317, -4.506], [-6.02, 5.793, -4.506], [0.0, 2.317, -4.506], [-2.007, 5.793, -4.506], [-8.027, 2.317, -4.506], [-10.033, 5.793, -4.506], [-4.013, 2.317, -2.048], [-6.02, 5.793, -2.048], [0.0, 2.317, -2.048], [-2.007, 5.793, -2.048], [-8.027, 2.317, -2.048], [-10.033, 5.793, -2.048], [-2.007, 3.476, -1.229], [-4.013, 6.951, -1.229], [-10.033, 3.476, -1.229], [0.0, 6.951, -1.229], [-6.02, 3.476, -1.229], [-8.027, 6.951, -1.229], [-2.007, 3.476, 1.229], [-4.013, 6.951, 1.229], [-10.033, 3.476, 1.229], [0.0, 6.951, 1.229], [-6.02, 3.476, 1.229], [-8.027, 6.951, 1.229], [0.0, 4.634, 2.048], [-2.007, 1.158, 2.048], [-8.027, 4.634, 2.048], [-10.033, 1.158, 2.048], [-4.013, 4.634, 2.048], [-6.02, 1.158, 2.048], [0.0, 4.634, 4.506], [-2.007, 1.158, 4.506], [-8.027, 4.634, 4.506], [-10.033, 1.158, 4.506], [-4.013, 4.634, 4.506], [-6.02, 1.158, 4.506], [-10.033, 5.793, 5.325], [0.0, 2.317, 5.325], [-6.02, 5.793, 5.325], [-8.027, 2.317, 5.325], [-2.007, 5.793, 5.325], [-4.013, 2.317, 5.325], [-4.002, 2.306, 7.71], [-12.055, 2.307, 7.71], [-2.009, 5.753, 7.803], [-8.029, 2.239, 7.842], [-9.948, 5.847, 7.872], [-6.111, 5.847, 7.872], [-4.019, 6.947, 8.516], [-12.039, 6.948, 8.516], [-2.008, 3.393, 8.63], [-10.103, 3.48, 8.626], [-5.954, 3.48, 8.626], [-8.029, 0.047, 9.105], [-8.024, 2.824, 10.727], [-3.948, 0.628, 10.881], [-0.062, 0.626, 10.881], [-2.008, 2.504, 11.0], [-10.886, 2.932, 10.986], [-5.163, 2.935, 10.986], [-9.483, 0.722, 11.44], [-6.563, 0.724, 11.444], [-2.003, 5.725, 12.133], [-8.022, 5.587, 12.227], [-11.0, 5.545, 12.274], [-5.046, 5.547, 12.275], [-0.566, 3.562, 12.867], [-3.441, 3.564, 12.868], [-9.49, 3.465, 13.001], [-6.555, 3.466, 13.003], [-11.032, 1.32, 13.675], [-8.023, 1.305, 13.692], [-5.014, 1.32, 13.676], [-2.002, 1.376, 13.741], [-9.524, 6.158, 14.446], [-6.522, 6.158, 14.447], [-0.53, 6.194, 14.467], [-3.475, 6.194, 14.468], [-2.002, 4.038, 15.156], [-11.051, 4.036, 15.165], [-8.023, 4.026, 15.237], [-4.994, 4.037, 15.166], [-3.513, 1.91, 15.912], [-0.491, 1.91, 15.911], [-9.533, 1.903, 15.899], [-6.512, 1.903, 15.899], [-2.001, 6.721, 16.658], [-11.026, 6.715, 16.635], [-8.022, 6.733, 16.665], [-5.018, 6.716, 16.635], [-3.497, 4.568, 17.395], [-0.506, 4.568, 17.395], [-9.533, 4.584, 17.401], [-6.51, 4.583, 17.402], [-2.001, 2.449, 18.152], [-11.011, 2.458, 18.159], [-8.022, 2.464, 18.181], [-5.033, 2.458, 18.159], [-3.513, 0.317, 18.822], [-0.489, 0.316, 18.822], [-9.534, 0.324, 18.853], [-6.509, 0.325, 18.852], [-2.001, 5.125, 19.577], [-11.03, 5.126, 19.579], [-8.021, 5.134, 19.583], [-5.013, 5.126, 19.579], [-3.519, 3.0, 20.381], [-0.482, 3.0, 20.384], [-9.518, 3.023, 20.484], [-6.525, 3.022, 20.482]]}}, {"contact_face": "(111)", "contact_strains_percent": [3.9, 3.9], "area_angstrom2": 55.8, "formula": "Ge54Mg21Pd24", "electron_barrier_eV": 0.7, "hole_barrier_eV": -0.04, "interface_energy_J_per_m2": 0.63, "k_mesh": [4, 4, 1], "largest_force_eV_per_angstrom": 0.032, "relaxation_settled": true, "thickest_mixed_layer_angstrom": 0.0, "contact_atoms": 45, "contact_atoms_over_3.6_angstrom_from_the_semiconductors": 27, "structure_from_the_learned_potential": {"lattice_angstrom": [[8.027, 0.0, 0.0], [-4.013, 6.951, 0.0], [1.313, -2.336, 35.602]], "species": ["Mg", "Mg", "Mg", "Pd", "Pd", "Pd", "Mg", "Mg", "Mg", "Pd", "Pd", "Pd", "Ge", "Ge", "Ge", "Ge", "Ge", "Ge", "Ge", "Ge", "Ge", "Ge", "Ge", "Ge", "Ge", "Ge", "Ge", "Ge", "Ge", "Ge", "Ge", "Ge", "Ge", "Ge", "Ge", "Ge", "Ge", "Ge", "Ge", "Ge", "Ge", "Ge", "Ge", "Ge", "Ge", "Ge", "Ge", "Ge", "Ge", "Ge", "Ge", "Ge", "Ge", "Ge", "Ge", "Ge", "Ge", "Ge", "Ge", "Ge", "Ge", "Ge", "Ge", "Ge", "Ge", "Ge", "Pd", "Pd", "Pd", "Mg", "Mg", "Mg", "Pd", "Pd", "Pd", "Mg", "Mg", "Mg", "Pd", "Pd", "Pd", "Mg", "Mg", "Mg", "Pd", "Pd", "Pd", "Mg", "Mg", "Mg", "Pd", "Pd", "Pd", "Mg", "Mg", "Mg", "Pd", "Pd", "Pd"], "cartesian_positions_angstrom": [[2.018, 5.794, -14.238], [2.017, 1.159, -14.254], [-1.995, 3.477, -14.198], [0.655, 3.471, -13.39], [-3.321, 5.773, -13.395], [4.702, 1.181, -13.388], [-0.694, 5.714, -12.3], [3.442, 3.486, -12.3], [-0.717, 1.237, -12.29], [2.018, 5.795, -11.638], [2.012, 1.162, -11.672], [-2.008, 3.494, -11.212], [-3.414, 5.975, -10.951], [0.884, 3.465, -10.947], [4.567, 0.994, -10.947], [-2.005, 3.476, -8.773], [4.077, 6.829, -8.633], [1.873, 3.485, -8.624], [4.091, 0.114, -8.629], [6.126, 1.19, -7.796], [-0.078, 4.709, -7.795], [3.992, 4.531, -7.795], [2.008, 1.158, -7.794], [2.007, 1.158, -5.325], [0.0, 4.634, -5.325], [6.02, 1.158, -5.325], [4.013, 4.634, -5.325], [4.013, 2.317, -4.506], [2.007, 5.793, -4.506], [0.0, 2.317, -4.506], [-2.007, 5.793, -4.506], [4.013, 2.317, -2.048], [2.007, 5.793, -2.048], [0.0, 2.317, -2.048], [-2.007, 5.793, -2.048], [-2.007, 3.476, -1.229], [-4.013, 6.951, -1.229], [2.007, 3.476, -1.229], [0.0, 6.951, -1.229], [6.02, 3.476, 1.229], [4.013, 6.951, 1.229], [2.007, 3.476, 1.229], [0.0, 6.951, 1.229], [0.0, 4.634, 2.048], [2.007, 1.158, 2.048], [4.013, 4.634, 2.048], [6.02, 1.158, 2.048], [0.0, 4.634, 4.506], [2.007, 1.158, 4.506], [4.013, 4.634, 4.506], [6.02, 1.158, 4.506], [2.007, 5.793, 5.325], [4.013, 2.317, 5.325], [-2.007, 5.793, 5.325], [0.0, 2.317, 5.325], [2.004, 5.796, 7.791], [-2.111, 5.762, 7.794], [0.021, 2.423, 7.794], [4.09, 2.246, 7.796], [-0.063, 0.124, 8.628], [2.138, 3.47, 8.624], [-0.079, 6.838, 8.632], [-2.008, 3.477, 8.774], [-0.583, 0.976, 10.946], [3.118, 3.5, 10.944], [-0.556, 5.949, 10.946], [-1.984, 3.492, 11.21], [2.001, 5.796, 11.671], [2.005, 1.158, 11.633], [4.715, 1.246, 12.288], [-3.297, 5.716, 12.298], [0.577, 3.462, 12.307], [3.363, 3.474, 13.386], [-0.69, 1.168, 13.39], [-0.686, 5.769, 13.389], [-2.011, 3.468, 14.198], [2.0, 5.783, 14.256], [2.001, 1.15, 14.236], [4.682, 1.162, 15.086], [0.645, 3.462, 15.095], [-3.344, 5.77, 15.092], [-0.675, 5.785, 16.039], [-0.676, 1.142, 16.046], [3.333, 3.463, 16.04], [-2.017, 3.464, 16.901], [1.997, 5.778, 16.918], [1.997, 1.146, 16.908], [4.675, 1.146, 17.798], [0.657, 3.458, 17.802], [-3.354, 5.778, 17.802], [-0.679, 5.778, 18.687], [-0.681, 1.142, 18.701], [3.332, 3.46, 18.694], [-2.021, 3.463, 19.554], [1.994, 5.772, 19.564], [1.999, 1.141, 19.56], [4.684, 1.143, 20.511], [0.648, 3.444, 20.512], [-3.367, 5.786, 20.516]]}, "structure_relaxed_in_r2scan": {"lattice_angstrom": [[8.027, 0.0, 0.0], [-4.013, 6.951, 0.0], [1.257, -2.365, 35.598]], "species": ["Mg", "Mg", "Mg", "Pd", "Pd", "Pd", "Mg", "Mg", "Mg", "Pd", "Pd", "Pd", "Ge", "Ge", "Ge", "Ge", "Ge", "Ge", "Ge", "Ge", "Ge", "Ge", "Ge", "Ge", "Ge", "Ge", "Ge", "Ge", "Ge", "Ge", "Ge", "Ge", "Ge", "Ge", "Ge", "Ge", "Ge", "Ge", "Ge", "Ge", "Ge", "Ge", "Ge", "Ge", "Ge", "Ge", "Ge", "Ge", "Ge", "Ge", "Ge", "Ge", "Ge", "Ge", "Ge", "Ge", "Ge", "Ge", "Ge", "Ge", "Ge", "Ge", "Ge", "Ge", "Ge", "Ge", "Pd", "Pd", "Pd", "Mg", "Mg", "Mg", "Pd", "Pd", "Pd", "Mg", "Mg", "Mg", "Pd", "Pd", "Pd", "Mg", "Mg", "Mg", "Pd", "Pd", "Pd", "Mg", "Mg", "Mg", "Pd", "Pd", "Pd", "Mg", "Mg", "Mg", "Pd", "Pd", "Pd"], "cartesian_positions_angstrom": [[2.035, 5.779, -14.233], [2.023, 1.153, -14.259], [-1.992, 3.478, -14.204], [0.66, 3.451, -13.361], [-3.339, 5.776, -13.352], [4.692, 1.138, -13.378], [-0.688, 5.714, -12.32], [3.441, 3.477, -12.329], [-0.717, 1.217, -12.316], [2.017, 5.78, -11.615], [2.008, 1.162, -11.665], [-1.993, 3.477, -11.178], [-3.366, 5.949, -10.928], [0.847, 3.468, -10.932], [4.602, 1.073, -10.945], [-2.002, 3.488, -8.731], [4.063, 6.819, -8.645], [1.854, 3.477, -8.62], [4.089, 0.134, -8.646], [6.122, 1.195, -7.796], [-0.078, 4.73, -7.795], [3.974, 4.53, -7.794], [1.99, 1.15, -7.805], [2.007, 1.158, -5.325], [0.0, 4.634, -5.325], [6.02, 1.158, -5.325], [4.013, 4.634, -5.325], [4.013, 2.317, -4.506], [2.007, 5.793, -4.506], [0.0, 2.317, -4.506], [-2.007, 5.793, -4.506], [4.013, 2.317, -2.048], [2.007, 5.793, -2.048], [0.0, 2.317, -2.048], [-2.007, 5.793, -2.048], [-2.007, 3.476, -1.229], [-4.013, 6.951, -1.229], [2.007, 3.476, -1.229], [0.0, 6.951, -1.229], [6.02, 3.476, 1.229], [4.013, 6.951, 1.229], [2.007, 3.476, 1.229], [0.0, 6.951, 1.229], [0.0, 4.634, 2.048], [2.007, 1.158, 2.048], [4.013, 4.634, 2.048], [6.02, 1.158, 2.048], [0.0, 4.634, 4.506], [2.007, 1.158, 4.506], [4.013, 4.634, 4.506], [6.02, 1.158, 4.506], [2.007, 5.793, 5.325], [4.013, 2.317, 5.325], [-2.007, 5.793, 5.325], [0.0, 2.317, 5.325], [2.025, 5.803, 7.805], [-2.106, 5.759, 7.794], [0.042, 2.423, 7.793], [4.094, 2.223, 7.796], [-0.047, 0.134, 8.643], [2.162, 3.476, 8.621], [-0.073, 6.819, 8.647], [-2.007, 3.467, 8.73], [-0.629, 1.007, 10.929], [3.171, 3.496, 10.932], [-0.583, 5.877, 10.944], [-2.001, 3.496, 11.178], [2.015, 5.796, 11.664], [2.008, 1.176, 11.614], [4.718, 1.244, 12.316], [-3.284, 5.74, 12.322], [0.588, 3.478, 12.334], [3.377, 3.502, 13.361], [-0.658, 1.179, 13.354], [-0.658, 5.82, 13.378], [-1.996, 3.479, 14.206], [2.017, 5.803, 14.26], [2.003, 1.178, 14.233], [4.686, 1.172, 15.073], [0.652, 3.47, 15.076], [-3.336, 5.781, 15.078], [-0.669, 5.783, 16.037], [-0.677, 1.157, 16.022], [3.345, 3.475, 16.03], [-2.019, 3.477, 16.924], [2.001, 5.78, 16.919], [2.011, 1.16, 16.904], [4.676, 1.144, 17.796], [0.638, 3.453, 17.802], [-3.364, 5.774, 17.8], [-0.701, 5.768, 18.68], [-0.694, 1.119, 18.676], [3.302, 3.435, 18.694], [-2.041, 3.439, 19.577], [1.966, 5.764, 19.563], [1.965, 1.12, 19.568], [4.651, 1.124, 20.524], [0.617, 3.421, 20.523], [-3.399, 5.764, 20.523]]}}], "notes_on_the_results": {"notes": ["at hole barriers under 0.02 eV the Fermi level is inside r²SCAN's own valence band, whose holes may hold the barrier up", "the search could add or remove atoms at the chemical potentials given, as if from a reservoir, and the interface energy includes what that gained; had the two crystals been their only source, with pure elements left over, the same cells would give 0.75 J/m², or less if those elements reacted in turn"]}, "run_times": ["structure search with the learned potential PET-MAD, 4 runs (99 to 222 atoms): 587 to 792 s each on 16 vCPUs (AMD EPYC, Intel Xeon).", "r²SCAN relaxation in our DFT code (222 atoms): 199 s on 60 vCPUs (AMD EPYC).", "r²SCAN single point in our DFT code (222 atoms): 1,037 s on 60 vCPUs (AMD EPYC).", "r²SCAN relaxation in our DFT code, 3 runs (99 to 160 atoms): 223 to 373 s each on 16 vCPUs (AMD EPYC, Intel Xeon).", "r²SCAN single point in our DFT code, 3 runs (99 to 160 atoms): 151 to 224 s each on 16 vCPUs (AMD EPYC, Intel Xeon)."]}